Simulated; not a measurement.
{"formula": "Gd(CN2)Cl", "space_group": "P2_1/m", "property": "band gap", "method": {"name": "HSE06, without phonons or spin–orbit coupling", "program": "dft", "known_error": "In our tests on ten ionic halides to which it gave 4 to 6 eV, HSE06 was 1.1 to 2.6 eV narrower than the measured band gap."}, "notes": ["Whether the gap is direct is judged in the zone of the magnetic cell, which is twice as large as the crystal's primitive cell and folds its bands.", "HSE06 with spin–orbit coupling isn't set up here for magnets.", "The remaining notes are on the crystal's structure and ground state.", "r²SCAN can choose the wrong magnetic order, or give one to a crystal that really has none."], "values": {"band_gap_eV": 4.62, "gap_type": "indirect", "least_direct_gap_eV": 4.95, "band_gap_with_spin_orbit_eV": null}, "structure": {"cell": {"a": 5.32, "b": 3.75, "c": 7.397, "beta": 98.35}, "sites": [["Gd", "2e", 0.1607, 0.25, 0.234], ["C", "2e", 0.3522, 0.25, 0.8574], ["N", "2e", 0.1267, 0.25, 0.8825], ["N", "2e", 0.5734, 0.25, 0.837], ["Cl", "2e", 0.7522, 0.25, 0.4667]], "relaxed_in": "r²SCAN", "starting_structure": "a calculated one, made by putting other elements into a structure from the Materials Project or the Crystallography Open Database and relaxing it with the learned potential PET-OMat"}, "ground_state": {"method": "r²SCAN", "program": "dft", "energy_above_hull_meV_per_atom": 0, "band_gap_eV": 3.21, "magnetic_order": "antiferromagnetic"}, "run_times": {"this_property": ["HSE06 single point with band energies (20 atoms, 18 k-points, bands at 10 k-points, spin-polarised): 48 s on 16 vCPUs (Intel Xeon 6975P-C)."]}}